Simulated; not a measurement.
{"formula": "BaSrMg2F8", "space_group": "I-4", "property": "band gap under pressure", "method": {"name": "r²SCAN, from cells of slightly less and more volume with the shape and atoms relaxed, at 0 K", "program": "dft", "known_error": "In our tests of r²SCAN on nine mostly stiff crystals without moments, the gap's dE/d ln V was on average 1.0 eV from the measured one and its dE/dP 7 meV per GPa, though a soft crystal's error per GPa can be many times that."}, "notes": ["The remaining notes are on the crystal's structure and ground state.", "The gap of a halide in r²SCAN is typically 25 to 35% too narrow, by our tests."], "structure": {"cell": {"a": 5.538, "c": 11.938}, "sites": [["Ba", "2a", 0, 0, 0], ["Sr", "2c", 0, 0.5, 0.25], ["Mg", "2b", 0, 0, 0.5], ["Mg", "2d", 0, 0.5, 0.75], ["F", "8g", 0.1442, 0.2478, 0.4137], ["F", "8g", 0.1668, 0.744, 0.8289]], "relaxed_in": "r²SCAN", "starting_structure": "a calculated one from the Alexandria database"}, "values": {"gap_slope_with_pressure_meV_per_GPa": 67.2, "gap_slope_with_log_volume_eV": -4.08, "least_direct_gap_slope_with_log_volume_eV": -4.54, "hydrostatic_bulk_modulus_GPa": 60.6}, "ground_state": {"method": "r²SCAN", "program": "dft", "energy_above_hull_meV_per_atom": 88, "band_gap_eV": 7.54, "magnetic_order": "none"}, "notes_on_the_results": {"notes": ["With 2% less and more volume (steps of 0.02 in ln V), and the shape and atoms relaxed, the pressure changes by +1.26 and −1.17 GPa, which is a bulk modulus of 60.6 GPa. Each 1% of volume changes a by 0.28% and c by 0.44%.", "The r²SCAN gap changes by +80 meV when squeezed and by −83 meV when stretched, so dE/d ln V is −4.08 eV and dE/dP is 67.2 meV per GPa.", "The least direct gap changes by +91 meV when squeezed and by −91 meV when stretched, so its dE/d ln V is −4.54 eV and its dE/dP is 74.9 meV per GPa."]}, "run_times": {"this_property": ["r²SCAN relaxation in a fixed cell, 5 runs (12 atoms, 200 k-points): from 8 s (1 step) to 13 s (4 steps) on 16 vCPUs (AMD EPYC), summing to 53 s.", "r²SCAN single point with band energies, 3 runs (12 atoms, 4×4×4 k-mesh): from 10 s (bands at 25 k-points) to 14 s (bands at 26 k-points) on 4 vCPUs (AMD EPYC), summing to 35 s.", "Together these used 16 vCPU-minutes."]}}